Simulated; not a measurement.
{"formula": "YbVO4", "space_group": "I4_1/amd", "property": "a calculation that gave no result", "of": "the electronic and static permittivities, Born charges and optical vibrations at Γ", "method": {"name": "the dielectric response, starting from the crystal as relaxed in r²SCAN0", "program": "our DFT code", "in_general": "Perturbation theory gives the electronic permittivity and, except in most magnets, the Born charges. Where it can't take the ground state's functional, another stands in. Harmonic vibrations give the ions' part. Against measurements, r²SCAN's electronic permittivity was typically 5% off (HSE06's 2%), at worst 31% high or 66% low, and the top frequency 3%. Across 120 crystals, r²SCAN's static permittivity was typically 4% off below 20, and 21% above. Our DFT code gives the electrons' response and force constants. A repeat uses VASP. Our own scripts take slopes where runs give only forces or Berry phases, impose symmetry and sum rules, find the modes, and apply Gonze and Lee's formulas."}, "notes": ["Its times may leave out other runs that it had begun."], "structure": {"origin_choice": 2, "cell": {"a": 7.009, "c": 6.206}, "sites": [["Yb", "4a", 0, 0.75, 0.125], ["V", "4b", 0, 0.25, 0.375], ["O", "16h", 0, 0.0648, 0.2012]], "relaxed_in": "r²SCAN0", "starting_structure": "a calculated one from the Materials Project"}, "notes_on_the_results": {"notes": ["The electrons, or their response, did not reach self-consistency."]}, "run_times": {"this_calculation": ["Our DFT code, r²SCAN relaxation (24 atoms, 63 k-points, spin-polarised, 8 steps): 2.3 min on 16 vCPUs (AMD EPYC).", "Our DFT code, r²SCAN single point, 2 runs (spin-polarised): 2.7 min (12 atoms, 256 k-points) and 4.2 min (24 atoms, 128 k-points) on 16 vCPUs (AMD EPYC).", "Our DFT code, r²SCAN single point with band energies, 3 runs (12 atoms, 256 k-points, spin-polarised): from 42 s (bands at 67 k-points) to 74 s (bands at 244 k-points) on 16 vCPUs, summing to 2.6 min.", "Our DFT code, r²SCAN finite-difference Γ-point phonons with their ground state, with its SCF unconverged, 2 runs (12 atoms, 180 k-points, spin-polarised): 7.3 to 17 min each on 16 vCPUs.", "Together these used 9.7 vCPU-hours."]}}